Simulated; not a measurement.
{"formula": "Nb2Cr3Si", "space_group": "R-3m", "property": "relaxed structure and formation energy", "method": {"name": "r²SCAN", "program": "dft", "known_error": "On alloys and other crystals with few anions or none in our tests, it missed measured formation enthalpies by 0.05 eV per atom and volumes by 1.5% on average. Its competing phases and elements may have used any of our builds. Put on one zero, their energies agreed within 0.13 meV per atom in nine of ten, but about one magnetic run in fifty ended in another state."}, "notes": ["A learned potential took the relaxation's first steps, and DFT finished it. No distortion of lower symmetry was looked for, except any that an order of spins or orbitals brings, so the crystal may be unstable against one.", "The hull is built from a list of measured and predicted phases of these elements, in the same method. Most of those were relaxed by a learned potential and then loosely by DFT, which in a few left the potential's cell as it was.", "In our tests the cohesive energies of 22 transition metals missed by 0.4 eV per atom on average, and a compound carries its elements' errors in proportion.", "The states at the Fermi level are averaged over about 0.1 eV.", "The formation energy is relative to bcc Nb, antiferromagnetic bcc Cr and diamond Si.", "r²SCAN puts the magnetic metals Cr, Fe and Co too low in energy beside many of their compounds, so one that has been made can seem unstable, most of all where that element is among its competing phases. In our tests, the formation energies of CoSb, Co₂P, Zr₂Co, HfCo₂, FeGe, FeSi and Cr₃Si lay about 0.1 to 0.2 eV per atom above measured ones, but those of Pt's alloys with Cr or Fe (CrPt₃, FePt, FePt₃ and Fe₃Pt) lay about as far below."], "values": {"formation_energy_eV_per_atom": -0.217, "energy_above_hull_meV_per_atom": 111, "cohesive_energy_eV_per_atom": 4.88, "band_gap_eV": 0.0, "states_at_fermi_level_per_eV_per_atom": 0.47, "unenhanced_sommerfeld_coefficient_mJ_per_K2_per_mol_of_atoms": 1.12, "density_g_per_cm3": 7.48, "volume_Å3_per_atom": 13.69, "magnetic_order": "none", "dimensions_of_bonding": 3, "is_polar": false, "nearest_neighbours_Å": {"Cr–Cr": 2.41, "Cr–Si": 2.47, "Nb–Si": 2.83}, "neighbours": {"Nb": "3 Si at 2.83 Å, 9 Cr (6 at 2.84 and 3 at 2.93 Å) and 4 Nb (3 at 2.98 and 1 at 3.02 Å)", "Cr": "4 Cr at 2.41 Å, 2 Si at 2.47 Å and 6 Nb (4 at 2.84 and 2 at 2.93 Å) [icosahedron]", "Si": "6 Cr at 2.47 Å and 6 Nb at 2.83 Å [icosahedron]"}, "lowest_mixture_of_other_formulas": [{"formula": "Cr", "share_of_atoms": 0.5}, {"formula": "Nb5Si3", "space_group": "I4/mcm", "share_of_atoms": 0.444, "formation_energy_eV_per_atom": -0.738, "structure_is_from": "the Materials Project"}, {"formula": "Nb", "share_of_atoms": 0.056}], "energy_above_that_mixture_meV_per_atom": 111}, "structure": {"cell": {"a": 4.819, "c": 12.254}, "sites": [["Nb", "6c", 0, 0, 0.3767], ["Cr", "9d", 0.5, 0, 0.5], ["Si", "3a", 0, 0, 0]], "relaxed_in": "r²SCAN", "before_relaxation": {"source": "a calculated one from the Alexandria database", "space_group": "R-3m", "cell": {"a": 4.847, "c": 12.312}, "sites": [["Nb", "6c", 0, 0, 0.3766], ["Cr", "9d", 0.5, 0, 0.5], ["Si", "3a", 0, 0, 0]]}}, "notes_on_the_results": {"notes": ["Another structure of this formula, one from OQMD in space group P6_3/mmc, lies 17 meV per atom below the crystal. That structure has a formation energy of −0.234 eV per atom and 13.7 Å³ per atom, and is listed with 12 atoms in its primitive cell. On its own mesh of k-points, that structure's gap is zero in r²SCAN.", "No lower state came from starting with parallel or opposed spins."]}, "run_times": {"relaxation_and_ground_state": ["The learned potential PET-OMat, first guess at the structure, which DFT may not use (6 atoms): 6 s on 4 vCPUs (Intel Xeon).", "r²SCAN single point, 13 runs: from 3 s (6 atoms, 432 k-points, light settings) to 21 s (6 atoms, 432 k-points, spin-polarised, light settings) on 4 vCPUs, summing to 2.0 min.", "r²SCAN single point, 7 runs (12 atoms, spin-polarised, light settings): from 11 s (196 k-points) to 29 s (216 k-points) on 16 vCPUs, summing to 2.0 min.", "r²SCAN relaxation (6 atoms, 448 k-points, 5 steps): 12 s on 4 vCPUs (Intel Xeon).", "r²SCAN relaxation, 3 runs (6 atoms): from 5 s (10×10×10 k-mesh, 4 steps) to 36 s (432 k-points, spin-polarised, 7 steps) on 16 vCPUs (Intel Xeon), summing to 64 s.", "r²SCAN single point with band energies (6 atoms, 8×8×8 k-mesh, bands at 288 k-points): 18 s on 4 vCPUs (Intel Xeon).", "Together these used 60 vCPU-minutes."]}}